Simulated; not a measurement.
{"formula": "NaI", "space_group": "Fm-3m", "property": "relaxed structure and ground state", "method": {"name": "MS2", "program": "VASP 6.6.1", "in_general": "The crystal is relaxed with density functional theory in VASP, a plane-wave PAW code, using MS2, a meta-GGA functional, with spin. DFT starts from a learned potential's guess (PET-MAD or PET-OMat) where that lies near the starting structure, and from the starting structure too where the guess goes far. A few collinear magnetic orders are tried wherever a moment survives, and the relaxation keeps the starting symmetry unless such an order lowers it. All this is at 0 K, for perfectly ordered crystals, without zero-point energy, spin–orbit coupling, a Hubbard U or long-range dispersion forces. VASP gives the energies, forces and stresses, and our own optimiser moves the atoms and the cell, with the stress corrected for the finite cutoff. In our tests, runs on one structure settled in states up to 0.17 eV per atom apart, and volumes were up to 8% too small.", "caveats": ["Spin–orbit coupling, which is left out, may narrow this gap. In our tests on 207 iodides, pooled over methods from PBE and r²SCAN to hybrids and G₀W₀, it took 0.2 eV off the gap in the median, and up to 0.5."]}, "structure": {"cell": {"a": 6.44}, "sites": [["Na", "4a", 0, 0, 0], ["I", "4b", 0.5, 0.5, 0.5]], "relaxed_in": "MS2", "starting_structure": "a measured one from the Crystallography Open Database", "before_relaxation": {"space_group": "Fm-3m", "cell": {"a": 6.473}, "sites": [["Na", "4a", 0, 0, 0], ["I", "4b", 0.5, 0.5, 0.5]]}}, "values": {"volume_Å3_per_atom": 33.38, "density_g_per_cm3": 3.73, "formation_energy_eV_per_atom": -1.342, "band_gap_eV": 4.45, "least_direct_gap_eV": 4.45, "magnetic_order": "none"}, "measured": ["Measured at an unlisted temperature: a = 6.473 Å (Wyckoff, Crystal Structures, volume 1, 1963; COD 9008681). The relaxed volume is 1.5% smaller."], "notes_on_the_results": {"notes": ["Relaxed NaI: space group Fm-3m, 2 atoms in the primitive cell, 33.38 Å³ per atom, 3.73 g/cm³", "Neighbours: Na has 6 I at 3.22 Å [NaI₆ octahedron]. I has 6 Na at 3.22 Å.", "Formation energy: −1.342 eV per atom, from bcc Na (space group Im-3m) and solid I₂ (space group Cmce).", "Magnetism: no moments survive from a start with parallel spins.", "Band gap (MS2): 4.45 eV, direct, at Γ. Spin–orbit coupling, which is left out, may narrow this gap. In our tests on 207 iodides, pooled over methods from PBE and r²SCAN to hybrids and G₀W₀, it took 0.2 eV off the gap in the median, and up to 0.5."]}, "run_times": {"this_calculation": ["VASP, MS2 single point, 2 runs (2 atoms): 27 s (4×4×4 k-mesh, spin-polarised, light settings) and 35 s (7×7×7 k-mesh) on 4 vCPUs (Intel Xeon).", "The learned potential PET-OMat, finite-difference Hessian to precondition DFT's relaxation (2 atoms): 7 s on 4 vCPUs (AMD EPYC).", "VASP, MS2 relaxation (2 atoms, 4×4×4 k-mesh, 3 steps): 66 s on 4 vCPUs (Intel Xeon).", "VASP, MS2 single point with band energies (2 atoms, 5×5×5 k-mesh, bands at 49 k-points): 70 s on 4 vCPUs (Intel Xeon).", "Together these used 14 vCPU-minutes."]}}